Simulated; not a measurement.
{"formula": "Na2CaNpF8", "space_group": "I-4m2", "property": "refractive index and optical absorption", "method": {"name": "r²SCAN by independent particles, moved to HSE06's gap, without excitons, local fields, phonons or spin–orbit coupling", "program": "dft", "known_error": "We have no test on magnets, and in our tests on 54 other crystals with direct gaps over 1.2 eV, it missed the refractive index measured below the gap by 3% on average."}, "notes": ["Spin–orbit coupling, which is left out, splits a partly filled f shell, and may change the gap and this spectrum markedly.", "The onsets share the error of HSE06's gap. We have no test on such magnets, and in our tests on four magnetic dioxides of actinides HSE06 missed the measured gap by 0.3 eV on average.", "Coordinates of k are in the reciprocal axes of the conventional cell.", "The remaining notes are on the crystal's structure and ground state.", "A partly filled 5f shell has several states in r²SCAN, and a calculation can end in one that is up to 0.1 eV per atom above the lowest, with another gap and another ranking of the magnetic orders.", "The ground state's moments on neptunium are the spins alone, without the orbital moments that spin–orbit coupling brings. The real moments on neptunium, and their order, may be quite different, or they may vanish.", "r²SCAN puts the filled 5f levels of neptunium too high and the empty ones too low, so the real gap may be much wider than r²SCAN's, as it was by 1.5 to 2 eV in our tests of three dioxides.", "With spin–orbit coupling a gap in r²SCAN is usually too narrow, so it needn't be nearer the real one than the gap without.", "r²SCAN can choose the wrong magnetic order, or give one to a crystal that really has none."], "caution": "Some of these results are doubtful; see the notes after them.", "values": {"refractive_index_at_long_wavelengths": 1.48, "electronic_permittivity": 2.2, "refractive_index_at_589_nm": 1.49, "refractive_index_at_589_nm_by_polarisation": {"across c": 1.49, "along c": 1.5}, "birefringence_at_long_wavelengths": 0.006, "birefringence_at_589_nm": 0.006, "abbe_number": 81, "onset_of_direct_absorption_at_1_per_μm_eV": 6.98, "onset_above_band_gap_eV": 2.86, "onset_of_direct_absorption_at_10_per_μm_eV": 7.18, "direct_absorption_at_589_nm_per_μm": 0, "efficiency_of_an_ideal_solar_cell_0.5_μm_thick_by_direct_absorption_percent": 0.0}, "structure": {"cell": {"a": 5.452, "c": 10.851}, "sites": [["Na", "2a", 0, 0, 0], ["Na", "2c", 0, 0.5, 0.25], ["Ca", "2b", 0, 0, 0.5], ["Np", "2d", 0, 0.5, 0.75], ["F", "16j", 0.2355, 0.2566, 0.6281]], "relaxed_in": "r²SCAN", "starting_structure": "a calculated one from the Alexandria database"}, "ground_state": {"method": "r²SCAN", "program": "dft", "energy_above_hull_meV_per_atom": 0, "magnetic_order": "ferromagnetic", "kind_of_order_is_decided_in_this_method": false}, "notes_on_the_results": {"notes": ["Every transition is moved up by 2.36 eV, which makes the least direct gap 4.14 eV, as in HSE06. That is also its band gap, to within 0.02 eV.", "The transition across r²SCAN's least direct gap, at the zone-boundary point k = (0.5, 0, 0.5), is forbidden or nearly so: its Kane energy 2|p|²/m is under 0.01 eV. No transition at that point up to 3.0 eV higher has a mean Kane energy of 1 eV.", "Direct absorption that is under 1 per μm, but can still matter in a thick piece, begins at the least direct gap of 4.14 eV.", "Some polarisation reaches 1 per μm at 4.19 eV, but from 4.24 to 6.96 eV none does, and only at 7.05 eV do they all. By axis, it is first reached at 6.96 eV across c and 4.19 eV along c. In between, the strongest absorption falls back to 0.00 per μm, at 4.44 eV.", "Up to 11 eV, the mean ε₂, smoothed by 0.1 eV, has peaks of 0.49 at 7.5 eV and 1.1 at 9.2 eV.", "The shift exceeds the gap that it corrects, so the strength of the absorption near the edge is uncertain. Where that absorption is strong, the index is uncertain too, even at long wavelengths. In a magnet one shift for all transitions is crude, and those within an ion's own shell, which colour many such crystals, are missing. With Np, spin–orbit coupling could lower the edge by anything from almost nothing to about 1.2 eV, and no value from this spectrum is corrected for that. If p, d or f levels of Np form a band edge, spin–orbit coupling mixes them, which can brighten a weak or forbidden transition, though not one that parity forbids, and can shrink the spread between polarisations. r²SCAN misplaces the f levels of Np, so the transitions from or to them are unreliable.", "A weaker band lies below the main absorption, and the onset at 1 per μm may be either's.", "The remaining notes are on the crystal's structure and ground state.", "The magnetic order is undecided, since the lowest states are too close to rank with confidence."]}, "run_times": {"this_property": ["HSE06 single point with band energies, 2 runs (12 atoms, 75 k-points, bands at 4 k-points, spin-polarised): 1.8 min each on 16 vCPUs (AMD EPYC).", "PBEsol+U single point, 2 runs (12 atoms, 16 k-points, spin-polarised): 4 s each on 4 vCPUs (AMD EPYC).", "PBEsol+U search for the lowest filling of the orbitals (12 atoms, 16 k-points, spin-polarised, light settings): 15 s on 4 vCPUs (AMD EPYC).", "r²SCAN single point with independent-particle optics, 2 runs (12 atoms, 256 k-points, spin-polarised): 1.7 min (1 k-point for the optics, 35 empty bands) and 11 min (53 empty bands, k·p interpolation between the k-points) on 4 vCPUs (Intel Xeon).", "Together these used 1.8 vCPU-hours."]}}